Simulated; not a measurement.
{"property": "core-level binding energies and their shifts (XPS)", "surface": "bare RuAl(110)", "species": "SiCl4 (silicon tetrachloride), after a reaction on the surface. It is split into Cl2Si (bonded to the surface's Ru) and 2 × Cl (bonded to the surface's Al and Ru). Within the adsorbate 2 Si–Cl bonds opened.", "structure_from": "r²SCAN+rVV10 in our DFT code relaxed it, after a search with a learned potential. That search was for the whole adsorbate and met this product on the way, so other products may lie lower, and the barrier to it wasn't calculated. In that functional it lies at -3.30 eV from the clean slab and the free adsorbate.", "series": ["Core levels of the products of the adsorption of the chlorosilanes on bare RuAl(110), changing the number of Cl", "Core levels of the products of the adsorption of the methylchlorosilanes on bare RuAl(110), changing the number of Cl", "Core levels of the products of the adsorption of the compounds SiX4 on bare RuAl(110), changing the ligands", "Core levels of the products of the adsorption of the compounds MCl4 on bare RuAl(110), changing the central atom M", "Core levels of the products of the adsorption of SiCl4 on bare silicides and aluminides, changing the compound"], "slab": "The slab was cut from the bulk crystal, with 4 atomic layers. The lowest 2 are held at the bulk's places. Here its cell has 32 Ru, 32 Al, Si and 4 Cl in all, on 1.00 nm², which makes 1.00 of the added species per nm².", "definition": "A binding energy is the energy that takes one electron out of that atom's core shell, with the other electrons relaxed and the nuclei held, as in the main line of an X-ray photoelectron spectrum (XPS). It counts from the Fermi level. For a shift from a gas, the clean face's work function is added. A shift is this line less the other, so that a positive one is a higher binding energy. Its initial-state part is the change in the depth of the shell's Kohn–Sham level without a hole, and its final-state part is the rest, which is negative where the hole is better screened. Satellites, multiplets and vibrations are left out.", "method": "Plane-wave PAW DFT in VASP 6.6.1, in r²SCAN, RPBE and PBEsol, all on that one structure, with a cutoff of 450 eV, real-space projectors, Gaussian smearing of 0.15 eV, a Γ-centred 3×3 mesh, and the Coulomb kernel cut off across the vacuum. The PAW files are Ru, Al_GW, Si_GW and Cl_GW. Each energy is the difference of two self-consistent total energies, with and without the hole (ΔSCF). The hole is spherical and has no spin, and the rest of the core is frozen. The runs have no spin. The electron goes to the Fermi level. Our own classical correction, for a charge and its mirror image with the calculated dipole, takes out the repulsion of the hole's periodic images. Charges are Bader's, from critic2, and count the hole's own. They're only a rough guide to a shift, since a hole makes its atom's basin swell, and the border between two atoms of one element moves easily. So a species' gain of Bader electrons overstates what the hole draws from the slab, most of all where its atom is bonded to the surface. A bond here is a distance within about 0.4 Å of the sum of two covalent radii.", "scale": "The calculation gives only differences, so each functional is made to match one measured line of each element, which no shift depends on: Si 2p3/2 at 107.1 eV in SiH4 gas (our estimate from the 107.3 eV that Ozaki et al., 2016 give for Si 2p, which we take for the doublet's centre); Cl 2p3/2 at 207.39 eV in HCl gas (as given by Beach, 1985); Ru 3d5/2 at 280 eV from the Fermi level in ruthenium (as given by the X-Ray Data Booklet); Al 2p3/2 at 72.7 eV from the Fermi level in aluminium (as given by Preobrajenski et al., 2021).", "known_errors": "Our lab check was on faces of metals, clean and with atoms or small molecules. r²SCAN missed 19 measured shifts of the substrate's own top atoms by 0.07 eV on average, or 20% of their mean size (RPBE by 0.06 eV and PBEsol by 0.06 eV), and by 0.1 at most, and had the right sign in 15 of the 15 of 0.2 eV or more. It missed 34 binding energies by 0.20 eV on average, or 0.05% (RPBE by 0.26 eV and PBEsol by 0.27 eV), and by 0.7 at most. In a change of those from one species or surface to another it missed by 0.29 eV, or 23% of the changes' mean size. That met our own marks. It had no case like this one, with such a species on this sort of substrate, so these values' errors may be larger. The scale of Ru and Al is set in a metallic crystal, and carries over to other materials less well. On such scales r²SCAN's binding energies of gases were off from measurements by -0.1 to +0.1 eV for Sn, -1.2 to -0.3 eV for Ti, -1.1 to -0.3 eV for Cr, +0.3 to +0.4 eV for Fe and +0.2 to +0.9 eV for Co (at most 0.3%), and no other element was tested. A distance between such a line and another element's has that error too, and shifts between like compounds should be surer. On the molecules by which we chose the PAW files, r²SCAN's shifts differed on average from those of all-electron PySCF, whose whole core relaxes, by 0.18 eV for Si (7%; 6 molecules; 0.11 eV in the final-state part alone), 0.09 eV for Cl (3%; 7 molecules; 0.03 eV in the final-state part alone), 0.34 eV for Ru (5%; 3 molecules; 0.07 eV in the final-state part alone) and 0.15 eV for Al (6%; 6 molecules; 0.09 eV in the final-state part alone). In tests on Al, Cu or Ru, a line moved by 0.02 eV on average and 0.07 at most with the holes twice as far apart, at the same coverage (6 holes, in PBEsol); by 0.01 eV on average and 0.02 at most with a finer k-mesh (6 holes, in PBEsol); by 0.04 eV on average and 0.14 at most with a cutoff of 600 eV and exact projectors (6 holes, in r²SCAN). At the top of a tall species the holes' distance moved one by 0.11 eV. No thicker slab of a metal was tested. No shift of a surface species from a free molecule was checked against measurements, and such a one also has the error of the face's vacuum level. The lines are for this coverage, and include the field of the species in the other cells. In three PBEsol tests outside metals, a quarter of the coverage moved a line by 0.14 to 0.37 eV, or 14 to 27% of the species' change to the vacuum level. A line also depends on its structure: bonds 0.02 Å shorter moved one molecule's Hf 4f by 0.22 eV.", "not_calculated": "The lines of 1 further sort of atom in or beside the species.", "substrate": {"about": "Its own lines are of a hole in a supercell of 128 atoms of the bulk crystal, at the slab's calculated lattice. The scales' crystals have lattices of their own, so even a pure metal's line can differ a little from the one that sets its scale.", "binding_energy_eV": {"Ru 3d5/2": {"r²SCAN": 278.67, "RPBE": 278.71, "PBEsol": 278.68}, "Al 2p3/2": {"r²SCAN": 71.62, "RPBE": 71.71, "PBEsol": 71.67}}, "clean_face's_work_function_eV": {"r²SCAN": 4.75, "RPBE": 4.58, "PBEsol": 4.8}, "work_function_with_the_species_in_r²SCAN_eV": 4.89}, "lines": [{"line": "Si 2p3/2", "atom": "Si1", "which_is": "Si in Cl2Si, bonded to 2 Cl, and to Ru of the surface", "atoms_like_it_with_itself": 1, "bond_lengths_ang": {"Cl": [2.05, 2.15], "surface Ru": [2.18]}, "height_over_the_clean_face's_outermost_heavy_atom_ang": 2.1, "binding_energy_eV": {"r²SCAN": 100.69, "RPBE": 100.67, "PBEsol": 100.77}, "shifts": [{"from": "free SiCl4's Si bonded to 4 Cl", "eV": {"r²SCAN": -4.77, "RPBE": -4.66, "PBEsol": -4.42}, "initial-state_part_in_r²SCAN_eV": -1.52, "final-state_part_in_r²SCAN_eV": -3.25}], "in_r²SCAN": {"bader_charge_without_and_with_the_hole_e": [1.66, 0.8], "species'_gain_of_bader_electrons_with_the_hole": 1.41, "correction_for_the_hole's_images_already_included_eV": 0.0}}, {"line": "Cl 2p3/2", "atom": "Cl2", "which_is": "Cl, bonded to Al and 2 Ru of the surface", "atoms_like_it_with_itself": 2, "bond_lengths_ang": {"surface Al": [2.39], "surface Ru": [2.47, 2.51]}, "height_over_the_clean_face's_outermost_heavy_atom_ang": 1.9, "binding_energy_eV": {"r²SCAN": 198.87, "RPBE": 198.91, "PBEsol": 198.97}, "shifts": [{"from": "free SiCl4's Cl bonded to Si", "eV": {"r²SCAN": -3.11, "RPBE": -3.11, "PBEsol": -2.93}, "initial-state_part_in_r²SCAN_eV": 0.15, "final-state_part_in_r²SCAN_eV": -3.26}], "in_r²SCAN": {"bader_charge_without_and_with_the_hole_e": [-0.64, -0.11], "species'_gain_of_bader_electrons_with_the_hole": 0.56, "correction_for_the_hole's_images_already_included_eV": -0.01}}, {"line": "Cl 2p3/2", "atom": "Cl3", "which_is": "Cl in Cl2Si, bonded to Si, and to Ru of the surface", "atoms_like_it_with_itself": 1, "bond_lengths_ang": {"Si": [2.15], "surface Ru": [2.56]}, "height_over_the_clean_face's_outermost_heavy_atom_ang": 2.6, "binding_energy_eV": {"r²SCAN": 199.27, "RPBE": 199.28, "PBEsol": 199.32}, "shifts": [{"from": "free SiCl4's Cl bonded to Si", "eV": {"r²SCAN": -2.7, "RPBE": -2.74, "PBEsol": -2.58}, "initial-state_part_in_r²SCAN_eV": 0.22, "final-state_part_in_r²SCAN_eV": -2.92}], "in_r²SCAN": {"bader_charge_without_and_with_the_hole_e": [-0.7, -0.1], "species'_gain_of_bader_electrons_with_the_hole": 0.75, "correction_for_the_hole's_images_already_included_eV": -0.02}}, {"line": "Cl 2p3/2", "atom": "Cl4", "which_is": "Cl in Cl2Si, bonded to Si", "atoms_like_it_with_itself": 1, "bond_lengths_ang": {"Si": [2.05]}, "height_over_the_clean_face's_outermost_heavy_atom_ang": 4.0, "binding_energy_eV": {"r²SCAN": 199.25, "RPBE": 199.24, "PBEsol": 199.25}, "shifts": [{"from": "free SiCl4's Cl bonded to Si", "eV": {"r²SCAN": -2.72, "RPBE": -2.78, "PBEsol": -2.65}, "initial-state_part_in_r²SCAN_eV": -0.28, "final-state_part_in_r²SCAN_eV": -2.44}], "in_r²SCAN": {"bader_charge_without_and_with_the_hole_e": [-0.74, -0.07], "species'_gain_of_bader_electrons_with_the_hole": 0.84, "correction_for_the_hole's_images_already_included_eV": -0.1}}, {"line": "Ru 3d5/2", "atom": "Ru5", "which_is": "surface Ru bonded to 6 Al and 4 Ru, and to 2 Cl of the species", "atoms_like_it_with_itself": 1, "bond_lengths_ang": {"Al": [2.63, 2.63, 2.64, 2.66, 2.69, 2.69], "Ru": [2.92, 2.94, 3.1, 3.1], "species Cl": [2.5, 2.51]}, "height_over_the_clean_face's_outermost_heavy_atom_ang": 0.2, "binding_energy_eV": {"r²SCAN": 278.87, "RPBE": 278.89, "PBEsol": 278.88}, "shifts": [{"from": "the substrate's own line", "eV": {"r²SCAN": 0.2, "RPBE": 0.18, "PBEsol": 0.2}, "initial-state_part_in_r²SCAN_eV": 0.39, "final-state_part_in_r²SCAN_eV": -0.19}], "in_r²SCAN": {"bader_charge_without_and_with_the_hole_e": [-1.16, -1.07], "correction_for_the_hole's_images_already_included_eV": 0.0}}, {"line": "Al 2p3/2", "atom": "Al6", "which_is": "surface Al bonded to 6 Ru and 3 Al, and to Cl of the species", "atoms_like_it_with_itself": 1, "bond_lengths_ang": {"Ru": [2.51, 2.55, 2.56, 2.57, 2.66, 2.67], "Al": [2.93, 2.94, 2.95], "species Cl": [2.39]}, "height_over_the_clean_face's_outermost_heavy_atom_ang": 0.0, "binding_energy_eV": {"r²SCAN": 72.37, "RPBE": 72.42, "PBEsol": 72.4}, "shifts": [{"from": "the substrate's own line", "eV": {"r²SCAN": 0.75, "RPBE": 0.72, "PBEsol": 0.72}, "initial-state_part_in_r²SCAN_eV": 0.83, "final-state_part_in_r²SCAN_eV": -0.08}], "in_r²SCAN": {"bader_charge_without_and_with_the_hole_e": [1.93, 0.61], "correction_for_the_hole's_images_already_included_eV": 0.0}}, {"line": "Ru 3d5/2", "atom": "Ru7", "which_is": "surface Ru bonded to 6 Al and 4 Ru, and to Cl of the species", "atoms_like_it_with_itself": 3, "bond_lengths_ang": {"Al": [2.52, 2.55, 2.58, 2.59, 2.62, 2.65], "Ru": [2.92, 2.95, 3.03, 3.03], "species Cl": [2.47]}, "height_over_the_clean_face's_outermost_heavy_atom_ang": 0.0, "binding_energy_eV": {"r²SCAN": 278.64, "RPBE": 278.67, "PBEsol": 278.66}, "shifts": [{"from": "the substrate's own line", "eV": {"r²SCAN": -0.03, "RPBE": -0.03, "PBEsol": -0.02}, "initial-state_part_in_r²SCAN_eV": 0.09, "final-state_part_in_r²SCAN_eV": -0.12}], "in_r²SCAN": {"bader_charge_without_and_with_the_hole_e": [-1.57, -1.44], "correction_for_the_hole's_images_already_included_eV": 0.0}}, {"line": "Ru 3d5/2", "atom": "Ru8", "which_is": "surface Ru bonded to 6 Al and 4 Ru, and to Si of the species", "atoms_like_it_with_itself": 1, "bond_lengths_ang": {"Al": [2.51, 2.52, 2.58, 2.59, 2.6, 2.62], "Ru": [2.97, 2.99, 2.99, 3.01], "species Si": [2.18]}, "height_over_the_clean_face's_outermost_heavy_atom_ang": 0.0, "binding_energy_eV": {"r²SCAN": 279.05, "RPBE": 279.06, "PBEsol": 279.01}, "shifts": [{"from": "the substrate's own line", "eV": {"r²SCAN": 0.39, "RPBE": 0.35, "PBEsol": 0.32}, "initial-state_part_in_r²SCAN_eV": 0.23, "final-state_part_in_r²SCAN_eV": 0.16}], "in_r²SCAN": {"bader_charge_without_and_with_the_hole_e": [-2.31, -2.16], "correction_for_the_hole's_images_already_included_eV": 0.0}}], "agreement_of_the_functionals": {"shifts_whose_sign_they_agree_on": 7, "shifts_whose_sign_they_disagree_on": 0, "other_shifts_within_0.1_eV_of_zero_in_one_or_more": 1, "their_mean_span": "0.12 eV, or 7% of the shifts' mean size"}, "clean_face's_top_atoms'_binding_energies_in_r²SCAN_eV": ["Ru bonded to 6 Al and 4 Ru, 0.0 Å deep: 278.53", "Al bonded to 6 Ru and 4 Al, 0.0 Å deep: 71.71", "Al bonded to 8 Ru and 6 Al, 2.1 Å deep: 71.68", "Ru bonded to 8 Al and 6 Ru, 2.1 Å deep: 278.81"], "structure": {"about": "In Å, with z along the outward normal. The atoms with lines are numbered, and the rest of the species and the slab's nearest atoms follow.", "cell_ang": [[11.907, 0.0, 0.0], [-5.954, 8.42, 0.0], [0.0, 0.0, 21.0]], "atoms": ["Si1 0.00 0.00 0.00", "Cl2 3.96 -5.02 -0.16", "Cl3 2.09 -0.08 0.52", "Cl4 -0.82 0.14 1.88", "Ru5 2.34 -4.22 -1.90", "Al6 3.83 -6.42 -2.09", "Ru7 -0.58 -4.29 -2.07", "Ru8 -0.63 -0.02 -2.08", "Cl 0.74 -3.44 -0.16", "Al 0.85 -2.06 -2.14", "Ru 5.28 -4.17 -2.07", "Al -2.10 -6.30 -2.11", "Ru 2.36 -6.33 -4.18", "Al 0.88 -4.24 -4.16", "Ru 2.35 -8.51 -2.13", "Ru 2.38 0.03 -2.02", "Ru 5.31 -6.32 -4.19", "Al 0.89 -6.41 -2.14", "Al -2.06 -2.17 -2.08", "Al 0.87 -0.01 -4.18", "Al 0.82 2.13 -2.13", "Al -2.11 -4.24 -4.19", "Al -2.12 -0.02 -4.23", "Al 3.82 -2.07 -2.15", "Al 3.82 -4.21 -4.16", "Ru -0.62 -6.34 -4.20", "Ru -0.63 -2.14 -4.19", "Ru -3.60 -4.22 -2.12", "Ru 2.33 -2.11 -4.18"]}, "run_times": ["the ground state of a slab in VASP, in PBEsol and then RPBE and then r²SCAN (69 atoms): 655 s on 16 vCPUs (Intel Xeon).", "a core hole of a slab in VASP, in PBEsol and then RPBE and then r²SCAN, 8 runs (69 atoms): 792 to 1,303 s each on 16 vCPUs (AMD EPYC, Intel Xeon)."]}